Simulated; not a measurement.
{"formula": "PdTi6S12", "space_group": "C2/m", "property": "relaxed structure and formation energy", "method": {"name": "r²SCAN", "program": "dft", "known_error": "On compounds other than oxides and halides in our tests, it missed measured formation enthalpies by 0.06 eV per atom and volumes by 1.6% on average. Its competing phases and elements may have used any of our builds. Put on one zero, their energies agreed within 0.13 meV per atom in nine of ten, but about one magnetic run in fifty ended in another state."}, "notes": ["A learned potential took the relaxation's first steps, and DFT finished it. No distortion of lower symmetry was looked for, except any that an order of spins or orbitals brings, so the crystal may be unstable against one.", "The hull is built from a list of measured and predicted phases of these elements, in the same method. Most of those were relaxed by a learned potential and then loosely by DFT, which in a few left the potential's cell as it was.", "In our tests the cohesive energies of 22 transition metals missed by 0.4 eV per atom on average, and a compound carries its elements' errors in proportion.", "The states at the Fermi level are averaged over about 0.1 eV.", "A label such as Ti1 counts that element's sites, in the structure's order.", "Our list of phases has no other structure of this formula, so none was compared."], "structure": {"cell": {"a": 13.148, "b": 10.256, "c": 5.943, "beta": 116.14}, "sites": [["Pd", "2a", 0, 0, 0], ["Ti", "4i", 0.258, 0, 0.2578], ["Ti", "8j", 0.2495, 0.1661, 0.7467], ["S", "4i", 0.1309, 0, 0.4665], ["S", "4i", 0.3703, 0, 0.0315], ["S", "8j", 0.1291, 0.3324, 0.4643], ["S", "8j", 0.1317, 0.167, 0.9666]], "relaxed_in": "r²SCAN", "before_relaxation": {"source": "a guess, made by putting other elements into another crystal's structure, and relaxing or resizing it with learned potentials", "space_group": "C2/m", "cell": {"a": 13.159, "b": 10.271, "c": 5.951, "beta": 116.37}, "sites": [["Pd", "2a", 0, 0, 0], ["Ti", "4i", 0.2546, 0, 0.2429], ["Ti", "8j", 0.2495, 0.1657, 0.7381], ["S", "4i", 0.1278, 0, 0.4617], ["S", "4i", 0.3698, 0, 0.03], ["S", "8j", 0.1291, 0.3338, 0.4657], ["S", "8j", 0.1311, 0.1682, 0.9647]]}}, "values": {"formation_energy_eV_per_atom": -1.437, "energy_above_hull_meV_per_atom": 2, "cohesive_energy_eV_per_atom": 5.0, "band_gap_eV": 0.0, "states_at_fermi_level_per_eV_per_atom": 0.22, "unenhanced_sommerfeld_coefficient_mJ_per_K2_per_mol_of_atoms": 0.53, "density_g_per_cm3": 3.59, "volume_Å3_per_atom": 18.93, "magnetic_order": "none", "dimensions_of_bonding": 3, "is_polar": false, "nearest_neighbours_Å": {"Ti–S": 2.39, "Pd–S": 2.5}, "neighbours": {"Pd": "6 S (4 at 2.50 and 2 at 2.54 Å) and 2 Ti at 3.05 Å [PdS₆ octahedron, angles 86 to 94°]", "Ti1": "6 S (2 at 2.39, 1 at 2.40 and 3 at 2.48 Å) and 1 Pd at 3.05 Å [TiS₆ octahedron]", "Ti2": "6 S (1 at 2.41 and 5 at 2.43 Å) [TiS₆ octahedron]", "S1 and S4": "3 Ti at 2.41 to 2.48 Å and 1 Pd at 2.50 to 2.54 Å", "S2 and S3": "3 Ti at 2.39 to 2.43 Å"}, "shortest_distances_of_other_pairs_Å": {"Ti–Ti": 3.41}, "lowest_mixture_of_other_formulas": [{"formula": "PdTi4S8", "space_group": "C2/m", "share_of_atoms": 0.684, "formation_energy_eV_per_atom": -1.411, "structure_is_by_analogy": true}, {"formula": "TiS2", "space_group": "P-3m1", "share_of_atoms": 0.316, "formation_energy_eV_per_atom": -1.498, "structure_is_from": "the Materials Project"}], "energy_above_that_mixture_meV_per_atom": 2}, "notes_on_the_results": {"notes": ["Through its 6 S, Pd shares faces with 2 Ti, and corners with 12 Ti. Through its 6 S, Ti1 shares a face with 1 Pd, and edges with 6 Ti. Through its 6 S, Ti2 shares edges with 6 Ti, and corners with 3 Pd.", "The formation energy is relative to fcc Pd (ferromagnetic in r²SCAN, unlike the real metal; the moments lower that metal by about 10 meV per Pd atom), ω-Ti (lower in r²SCAN than its usual form) and orthorhombic S₈.", "The relaxed crystal is itself among the listed phases, one built by analogy with a form of AgTi₆S₁₂.", "No lower state came from starting with parallel or opposed spins."]}, "run_times": {"relaxation_and_ground_state": ["The learned potential PET-MAD, first guess at the structure, which DFT may not use (19 atoms): 12 s on 4 vCPUs (AMD EPYC).", "r²SCAN single point (19 atoms, 30 k-points, spin-polarised): 26 s on 4 vCPUs (AMD EPYC).", "r²SCAN single point, 11 runs: from 8 s (19 atoms, 96 k-points, light settings) to 43 s (38 atoms, 48 k-points, spin-polarised, light settings) on 16 vCPUs (AMD EPYC), summing to 3.7 min.", "r²SCAN relaxation (19 atoms, 120 k-points, 7 steps): 27 s on 16 vCPUs (AMD EPYC).", "r²SCAN single point with band energies (19 atoms, 147 k-points, bands at 187 k-points): 29 s on 16 vCPUs (AMD EPYC).", "Together these used 77 vCPU-minutes."]}}